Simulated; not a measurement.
{"formula": "CrP4", "space_group": "C2/c", "property": "magnetic ground state among collinear orders", "method": {"name": "r²SCAN", "program": "dft", "known_error": "On metals of V to Ni other than oxides and halides in our tests, it told rightly whether a magnet has a net moment or is an antiferromagnet in 82 of 96, made strong magnets' net moments 14% too large on average, and gave moments to 13 of 22 that have no magnetic order. Its competing phases and elements may have used any of our builds. Put on one zero, their energies agreed within 0.13 meV per atom in nine of ten, but about one magnetic run in fifty ended in another state."}, "notes": ["The moments are spins alone, and a site's is that within a sphere whose radius is about 0.4 of its atom's shortest bond.", "A label such as Cr1 counts that element's sites, in the structure's order.", "A crystal with this formula and space group has been made, but this one began from another, predicted structure, and needn't have the same arrangement of atoms.", "r²SCAN puts the magnetic metals Cr, Fe and Co too low in energy beside many of their compounds, so one that has been made can seem unstable, most of all where that element is among its competing phases.", "Plain r²SCAN's moments in the antiferromagnetic metals that we tested were about right where the measured ones are large, but 1 to 2 μB too high where those are about 2 μB or less. Plain r²SCAN also gives moments, small or large, to many metals that have no magnetic order."], "caution": "Some of these results are doubtful; see the notes after them.", "structure": {"cell": {"a": 10.831, "b": 5.166, "c": 22.537, "beta": 96.15}, "sites": [["Cr", "8f", 0.0682, 0.1137, 0.433], ["Cr", "8f", 0.1823, 0.321, 0.3155], ["P", "8f", 0.023, 0.0347, 0.3292], ["P", "8f", 0.0263, 0.3685, 0.8], ["P", "8f", 0.0834, 0.1799, 0.5383], ["P", "8f", 0.0871, 0.4215, 0.0747], ["P", "8f", 0.1596, 0.4831, 0.6692], ["P", "8f", 0.1704, 0.1385, 0.2135], ["P", "8f", 0.2206, 0.1956, 0.9505], ["P", "8f", 0.2257, 0.4065, 0.4186]], "relaxed_in": "r²SCAN", "starting_structure": "a guess, made by putting other elements into another crystal's structure, and relaxing or resizing it with learned potentials"}, "values": {"magnetic_order": "antiferromagnetic", "kind_of_order_is_decided_in_this_method": true, "net_moment_μB_per_formula_unit": 0.0, "site_moments_μB": {"Cr1": [1.6, -1.6], "Cr2": [1.88, -1.88], "P2": [0.05, -0.05], "P3": [0.05, -0.05], "P4": [0.04, -0.04], "P5": [0.03, -0.03], "P7": [0.04, -0.04]}, "list_of_orders": [{"order": "the ground state's order (spins opposed in all of the Cr1–Cr2 pairs at 3.22 Å, none of the Cr1–Cr1 pairs at 3.69 Å, all of the Cr2–Cr2 pairs at 4.30 Å and all at 4.67 Å)", "energy_meV_per_magnetic_atom": -97}, {"order": "spins opposed in all of the Cr1–Cr2 pairs at 3.22 Å, none of the Cr1–Cr1 pairs at 3.69 Å, none of the Cr2–Cr2 pairs at 4.30 Å and none at 4.67 Å", "energy_meV_per_magnetic_atom": -79}, {"order": "spins opposed in all of the Cr1–Cr2 pairs at 3.22 Å, all of the Cr1–Cr1 pairs at 3.69 Å, none of the Cr2–Cr2 pairs at 4.30 Å and none at 4.67 Å", "energy_meV_per_magnetic_atom": -50}, {"order": "parallel spins", "energy_meV_per_magnetic_atom": 0}]}, "ground_state": {"method": "r²SCAN", "program": "dft", "energy_above_hull_meV_per_atom": 19}, "notes_on_the_results": {"notes": ["By their coarse meshes of k-points, the list's energies can be several meV off.", "The crystal lies 19 meV per atom above another structure of this formula, one built by analogy with a form of MnP₄, in space group C2/c too but with its atoms arranged differently.", "Spins are opposed in all of the Cr1–Cr2 pairs at 3.22 Å and in none of the Cr1–Cr1 pairs at 3.69 Å.", "This is the lowest state found from 32 collinear starts. The list's distances and energies, per Cr, are from rougher runs with fewer k-points, on one structure close to the final one. With the two compared states relaxed and with the full k-points, this state lies 4.7 meV per Cr below parallel spins. The list leaves out further states, from +41 up."]}}